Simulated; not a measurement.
{"formula": "Sc2Fe3Al", "space_group": "R-3m", "property": "magnetocrystalline anisotropy and orbital moments", "method": {"name": "r²SCAN with spin–orbit coupling, in the projected form, by second variation, summed by tetrahedra, without the spins' canting", "program": "dft", "known_error": "On 20 ferromagnetic metals in our tests, given their measured structures and orders, it had the measured easy direction for 16 and the anisotropy constant within a factor of two for 10, but another order can reverse its sign. r²SCAN has no unique form for spins that can tilt. On 60 random magnets with small cells, in the DFT code but with smearing, older PAW data and coarser k-meshes, the spin–orbit part in its multicollinear form, which we trust less, differed from the projected form's by a median of 21%, and had the other sign for 6."}, "notes": ["The anisotropy is for 0 K, and includes the dipolar energy. We haven't tested the orbital moments against measurements.", "The remaining notes are on the crystal's structure and ground state.", "r²SCAN puts the magnetic metals Cr, Fe and Co too low in energy beside many of their compounds, so one that has been made can seem unstable, most of all where that element is among its competing phases.", "r²SCAN can give a metal moments that are too large, or that the real one lacks, and can choose the wrong order."], "structure": {"cell": {"a": 5.064, "c": 12.423}, "sites": [["Sc", "6c", 0, 0, 0.3783], ["Fe", "9d", 0.5, 0, 0.5], ["Al", "3a", 0, 0, 0]], "relaxed_in": "r²SCAN", "starting_structure": "a guess, made by putting other elements into a known structure and scaling its cell"}, "values": {"anisotropy_constant_MJ_per_m3": 0.54, "anisotropy_energy_meV_per_magnetic_atom": 0.1, "easy_axis": "c", "direction_is_clear_of_the_k_point_error": true, "orbital_moments_μB": {"spins along c": {"Sc": -0.004, "Fe": 0.052}, "spins along a": {"Sc": -0.002, "Fe": 0.044}}}, "ground_state": {"method": "r²SCAN", "program": "dft", "energy_above_hull_meV_per_atom": 14, "magnetic_order": "antiferromagnetic"}, "notes_on_the_results": {"notes": ["In the calculated order, spins are parallel out to 2.53 Å, and opposed in half of the Fe–Fe pairs at 4.39 Å and in half at 5.07 Å. The real crystal's pattern can be another.", "Spin–orbit coupling is added to the collinear state by second variation. In r²SCAN the spin moments within atomic spheres are Sc ±0.25, Fe ±2.43 μB.", "The easy axis is c. Spins at right angles to it, along a, cost 0.103 meV per magnetic atom more, so K = 0.54 MJ/m³, to within about 0.01 from the k-points and how they are summed.", "In meV per magnetic atom, the energy along a less that along c is made of +0.182 from spin–orbit coupling in second variation with smearing, +0.001 from removing the smearing and −0.079 from the dipolar fields between the atoms (without a sample's shape). Half the change in each element's spin–orbit energy is Sc −0.001, Fe +0.181, Al +0.001. That splits what two elements cause together equally between them, and would add up to the first part if second order were exact.", "Orbital moments are means over a site's atoms, projected on orthogonalised (Löwdin) atomic orbitals, in second variation, and positive where parallel to the atom's spin.", "The dipolar part is summed over the spin density of the run without spin–orbit coupling. It leaves out each atom's field on itself, taking an atom to be all the points that lie nearest to it.", "In its projected form, r²SCAN sees the spin density only along the direction that is being tested, so a tilt of the spins away from that direction has no exchange field. Symmetry lets the spins cant when they lie along some of these directions. The projected form leaves out the energy of that canting, which can exceed the whole anisotropy, and reverse its sign.", "The finest k-mesh has 2,048 points. The directions' energies are summed on it by tetrahedra, which have no smearing but converge more slowly with the k-mesh. The density, the spin and orbital moments and the elements' shares have a Gaussian smearing of 0.1 eV. The PAW data and the cutoff, of 561 eV, are the defaults of the DFT code."]}, "run_times": {"this_property": ["r²SCAN single point (12 atoms, 256 k-points, spin-polarised): 24 s on 4 vCPUs (Intel Xeon).", "NumPy and SciPy, dipolar sum over the spin density: 5 s on 4 vCPUs (Intel Xeon).", "r²SCAN single point with force-theorem magnetic anisotropy, continued from the converged state (12 atoms, 256 k-points, 2,048-point k-mesh for the non-self-consistent bands, spin-polarised): 4.5 min on 4 vCPUs (Intel Xeon).", "Together these used 20 vCPU-minutes."]}}